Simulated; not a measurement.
{"formula": "AgCu2SbTe4", "space_group": "I-42m", "property": "phonon-limited electrical resistivity", "method": {"name": "An attempt at harmonic phonons and their coupling to the electrons by linear response in r²SCAN, without spin–orbit coupling, and then at the Boltzmann equation, whose result our own script scales to the converged plasma energy", "program": "dft"}, "notes": ["Ag and Cu are ordered here on sites with like surroundings, over which a real sample may mix them at random. The resistivity is the ordered model's. Scattering by disorder is left out, and can far outweigh the phonons', so the disordered alloy's may be many times higher.", "The second relaxation and the linear response have no dispersion forces.", "The remaining notes are on the crystal's structure and ground state.", "r²SCAN+rVV10 puts Cu's and Ag's filled d levels too high, so such a compound's gap is typically 0.6 to 1.1 eV too narrow, and can close."], "caution": "Some of these results are doubtful; see the notes after them.", "values": {"resistivity_300K_microohm_cm": null}, "structure": {"cell": {"a": 6.182, "c": 12.149}, "sites": [["Ag", "2a", 0, 0, 0], ["Cu", "4d", 0, 0.5, 0.25], ["Sb", "2b", 0, 0, 0.5], ["Te", "8i", 0.2465, 0.2465, 0.1418]], "relaxed_in": "r²SCAN+rVV10", "starting_structure": "a calculated one from the Alexandria database"}, "ground_state": {"method": "r²SCAN+rVV10", "program": "dft", "energy_above_hull_meV_per_atom": 43, "magnetic_order": "none"}, "notes_on_the_results": {"notes": ["No value is given. It is a semimetal or a poor metal, with a plasma energy of 1.1 eV in r²SCAN, whose few carriers depend too much on the functional and the mesh.", "The run's numbers follow all the same. They may be far off.", "The DFT code relaxed the crystal again in r²SCAN, where its volume is 1.8% larger. Linear response gave its harmonic phonons and their coupling to the electrons, on a mesh that stands for a supercell 12 Å wide. The electrons' smearing of 0.4 eV, with which the phonons were calculated, can hide a weak charge-density wave. For the sums over the Fermi surface, the phonons and their coupling were interpolated onto a much denser mesh.", "By the Boltzmann equation, phonons give a perfect crystal 96.8 μΩ cm at 300 K, as the inverse of its mean conductivity. It is 95.5 in the plane of a and b, and 99.5 along c.", "Carriers, in r²SCAN: a plasma energy of 1.08 eV, 0.13 states per eV per atom at the Fermi level, and a root mean square speed of 0.32 × 10⁶ m/s. The plasma energy is a root mean square over directions. It is 1.09 in the plane of a and b, and 1.07 along c.", "Scattering: λ = 0.09, and λ_tr = 0.10 with each collision counted by how much it turns the current. Half of λ_tr comes from phonons under 7.2 meV. The lifetime, by Drude's formula, is 43.1 fs.", "In μΩ cm, the resistivity is 1207 λ_tr over the square of the plasma energy in eV, times 0.98 for how fully 300 K excites the phonons, and times 0.94 for the rest: the current favours the states that scatter least, and the bands change within kT of the Fermi level. With only the temperature and the phonons' excitation changed, as in Ziman's formula, it rises by 0.344% per K at 300 K, and falls to 20.5 μΩ cm at 77 K, where that formula errs high. Half of the resistivity at 77 K comes from phonons under 6.1 meV.", "The mean free path, weighted by the current, is 14.4 nm. A square wire 8 nm wide along a, the best of three directions at right angles, would have 254 μΩ cm, if its walls scatter every electron diffusely. Wires in other directions may differ: in our two tests on cubic metals, they gave up to 7% more in NiAl, and about twice as much in ReO₃.", "By Drude's formula, the resistivity is scaled from the plasma energy on the Fermi surface's mesh to the converged one. The mean free path isn't scaled, and its change with the mesh isn't given. With an eighth of the points on the mesh for the Fermi surface, the resistivity comes out within 1%, and the wire's differs by under 1%. The full mesh's density of states is within 3% of the converged one. The phonons' own mesh wasn't refined. The phonons were calculated directly at none of the wavevectors that would double the primitive cell, so an instability there could be missed."], "on_the_method": {"known_error": "In our tests it gave 0.35 to 1.6 times the measured resistivities of 37 compounds, and typically 0.85 times. Those runs had passed the checks that this one failed."}}, "run_times": {"this_property": ["r²SCAN single point, 2 runs (8 atoms): 7 s (36 k-points) and 25 s (392 k-points) on 4 vCPUs (Intel Xeon).", "r²SCAN relaxation (8 atoms, 200 k-points, 5 steps): 30 s on 4 vCPUs (Intel Xeon).", "r²SCAN DFPT electron–phonon coupling with its ground state, Boltzmann resistivity and Eliashberg equations (8 atoms, 243 k-points, 9-point q-mesh, 4,608-point fine k- and q-mesh): 76 min on 60 vCPUs (Intel Xeon).", "Together these used 76 vCPU-hours."]}}